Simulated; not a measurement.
{"formula": "ZrCo4B4", "space_group": "P4_2/n", "property": "Bader charges", "method": {"name": "r²SCAN, with Bader's analysis of the density", "program": "our DFT code", "known_error": "In our tests on over 100 crystals, our DFT code's and VASP's mean charges of an element differed by 0.01 e in the median, and by about 0.3 e at most, in perchlorates, where our DFT code's match a calculation with all the electrons."}, "notes": ["A Bader charge is not an oxidation state: in a salt it's usually smaller, and in an alloy it also counts how the atoms share the space.", "Our own script averages the atoms' charges, and gives any maximum of the density on a bond between two like atoms of a non-metal or metalloid to those atoms.", "Electrons between the atoms, as in an electride, count as an atom's unless the density has a maximum there.", "The remaining notes are on the crystal's structure and ground state.", "r²SCAN puts the magnetic metals Cr, Fe and Co too low in energy beside many of their compounds, so one that has been made can seem unstable, most of all where that element is among its competing phases.", "r²SCAN can give a metal moments that are too large, or that the real one lacks, and can choose the wrong order."], "structure": {"origin_choice": 2, "cell": {"a": 4.94, "c": 6.796}, "sites": [["Zr", "2a", 0.25, 0.25, 0.25], ["Co", "8g", 0.0015, 0.2289, 0.6156], ["B", "8g", 0.073, 0.7677, 0.0866]], "relaxed_in": "r²SCAN", "starting_structure": "a calculated one from the Alexandria database"}, "values": {"mean_charges_e": {"Zr": 1.88, "Co": -0.06, "B": -0.41}, "mean_basin_volumes_Å3": {"Zr": 11.9, "Co": 10.0, "B": 7.8}}, "ground_state": {"method": "r²SCAN", "program": "our DFT code", "energy_above_hull_meV_per_atom": 31, "magnetic_order": "antiferromagnetic"}, "notes_on_the_results": {"notes": ["The remaining notes are on the crystal's structure and ground state.", "The crystal's relaxation began in space group P4_2/nmc with 18 atoms in the primitive cell, and didn't keep that symmetry.", "Against the structure on which the magnetic orders were first compared, the lowest one's relaxation shifts atoms by up to 0.11 Å."]}, "run_times": {"this_property": ["Our DFT code, r²SCAN single point with Bader charges (36 atoms, 245 k-points, spin-polarised): 1.7 min on 16 vCPUs (AMD EPYC)."]}}